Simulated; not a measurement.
{"material": "amorphous Ge₃₃Te₃₅Se₃₂", "family": "infrared chalcogenide glasses", "design": {"base": "Se", "second": "Ge", "second_percent": 33, "third": "Te", "third_percent": 35, "fourth": null, "fourth_percent": 0}, "nominal_atomic_percent": {"Ge": 33.0, "Se": 32.0, "Te": 35.0}, "method": "A learned potential (a NEP) cooled 6 melts of about 100 atoms (starting temperature 1200 K) at 0.7 K/ps, under 0.3 GPa, and another, PET-MAD, annealed them. r²SCAN+rVV10 then relaxed each glass's atoms and volume at 0 K. The melts were cooled under a load, which was chosen to bring six trial glasses near their measured densities. So fast a quench leaves more disorder than a real glass has, and the composition may really crystallise or unmix. The cells were relaxed in r²SCAN+rVV10 at one k-point, without spin, first by VASP and then more tightly by our DFT code, which moved a cell's atoms by up to 1.27 Å. The density, the neighbours, the spectrum and HSE06's levels are our DFT code's, of the cells as it left them. The moduli, the formation energy and any dielectric constant are VASP's, of the cells as VASP had left them. A cell counts as relaxed if no force is over 0.15 eV/Å. A learned potential proposes how the ions follow a strain or a field, and directions in which it slides are pinned. That can leave one cell's modulus a fifth too high. The moduli are Voigt's averages, an upper bound. Neighbours are counted within 0.4 Å of the sum of their covalent radii but not across four-membered rings, and their means are over the atoms. The mean bond length averages each kind of bond's median. The formation energy is from the elements' crystals and molecules, whose runs had their own cutoff and k-meshes, with no correction. The electrons' responses are plain r²SCAN's. The spectrum is our DFT code's, of independent electrons on a 2×2×2 mesh, with the empty bands raised by HSE06's shift. Tauc's line is fitted where α is 100,000 to 400,000 per cm. The index is at 1550 nm, from that spectrum alone. The index leaves out the defects' absorption, below the Tauc gap or under 0.25 eV in r²SCAN. From that cut up to the foot of the range of Tauc's fit, or to 0.2 eV above the cut if that is higher, ε₂ is capped by a curve of Tauc's form, (1 − cut/E)², which is scaled to meet the spectrum there, so that ε₂ falls to zero with no step. That shape is a choice. The index's standard error holds the cut and the cap still. A nearly gapless cell's index can be a fifth from the others'. In plain r²SCAN the mean gap of the cells is 0.67 eV at Γ, but 0.59 eV on the spectrum's mesh, so a gap at Γ can overstate a cell's band gap.", "check_against_measurements": {"summary": "Against measurements on chalcogenide films and glasses, this method's mean error, and its root-mean-square error in a change, were: density 3% low and 4% (32 cases, and 1 with no value); Young's modulus 14% low and 20% (32 cases); index 7% high and 11% (18 cases); dielectric constant κ 4% high and 24% (8 cases, and 2 with no value); Tauc gap 22% low and 29% (27 cases). Over amorphous materials of all sorts, they were 1% high and 2% for 50 bond lengths, and 1% high and 13% for 53 coordination numbers. Between like materials the Tauc gap did no better than predicting no change. There were too few cases to judge dielectric constant κ. No formation energy or thermal conductivity was compared. The check didn't have the cap on the spectrum, or our DFT code's relaxation, spectra and levels, so the errors with those are untested.", "properties": {"density": {"bar": "met", "least_change_taken_as_resolved": "10%"}, "Young's modulus": {"bar": "missed, with an error in a change of 20%, against a bar of 13% and 44% for predicting no change", "least_change_taken_as_resolved": "22%"}, "refractive index": {"bar": "missed, with an error in a change of 11%, against a bar of 3.5% and 22% for predicting no change", "least_change_taken_as_resolved": "13%"}, "mean bond length": {"bar": "missed, with an error in a change of 2.7% among films, against a bar of 2% and 22% for predicting no change", "least_change_taken_as_resolved": "4%"}, "mean coordination number": {"bar": "missed, with an error in a change of 13% (15% among films), against a bar of 10% and 69% for predicting no change", "least_change_taken_as_resolved": "17%"}}, "failed": {"Tauc gap, between like materials": "an error in a change of 29%, against a bar of 9% and 24% for predicting no change"}}, "density_g_per_cm3": {"mean": 4.896, "standard_error": 0.038, "cells": 6}, "youngs_modulus_gpa": null, "refractive_index": {"mean": 3.331, "standard_error": 0.064, "cells": 6}, "static_dielectric_constant": {"mean": 16.709, "standard_error": 0.772, "cells": 3}, "tauc_gap_ev": {"mean": 0.847, "standard_error": 0.033, "cells": 6}, "mean_coordination": {"mean": 2.68, "standard_error": 0.012, "cells": 6}, "mean_bond_length_angstrom": {"mean": 2.526, "standard_error": 0.008, "cells": 6}, "formation_energy_ev_per_atom": {"mean": -0.062, "standard_error": 0.002, "cells": 6}, "reuss_lower_bound_on_youngs_modulus_gpa": null, "neighbours": {"Ge": {"Ge": {"number": 0.222, "median_distance_angstrom": 2.503}, "Se": {"number": 1.939, "median_distance_angstrom": 2.396}, "Te": {"number": 1.601, "median_distance_angstrom": 2.631}}, "Se": {"Ge": {"number": 2.0, "median_distance_angstrom": 2.396}, "Te": {"number": 0.099, "median_distance_angstrom": 2.618}}, "Te": {"Ge": {"number": 1.51, "median_distance_angstrom": 2.631}, "Se": {"number": 0.09, "median_distance_angstrom": 2.618}, "Te": {"number": 0.59, "median_distance_angstrom": 2.775}}}, "spectrum": {"note": "Near and below the gap it includes the defect states that so fast a quench leaves. There one cell's transition can dominate, and so coarse a mesh can exaggerate it.", "photon_energy_ev": [0.3, 0.8, 1.3, 1.8, 2.3, 2.8, 3.3, 3.8], "epsilon_2": [0.0, 0.227, 1.909, 6.437, 8.555, 9.104, 9.126, 9.227]}, "each_cells_hse06_gap_between_levels_at_gamma_ev": [0.721, 1.094, 0.927, 1.079, 1.21, 1.067], "hse06_shift_of_the_spectrum_ev": 0.393, "each_cells_refractive_index": [3.446, 3.291, 3.566, 3.194, 3.318, 3.154], "notes_on_the_results": {"why_null": "Values of youngs_modulus_gpa and reuss_lower_bound_on_youngs_modulus_gpa that aren't known to be sound are left out.", "remarks": ["Cell 4 gave no response to a field. As VASP had left it, its ε∞ was very uneven or far too large, as a level in the gap can make it, and is left out.", "HSE06's highest filled and lowest empty levels at Γ may be a defect's.", "HSE06's shift is how much further apart it puts the six levels on each side of the gap, on average, than r²SCAN does.", "Tauc's line is fitted to the cells' mean r²SCAN spectrum of independent electrons, raised by HSE06's shift, where α is 100,000 to 400,000 cm⁻¹.", "The cells that have a spectrum have a mean density of 4.896 g/cm³.", "The index depends on the place and the shape of its cut. With a linear ramp from 0.2 eV below the cut to 0.2 eV above it, in place of the cap, it would be 3.344."]}, "run_times": ["melt and quench on a learned NEP in LAMMPS, and an anneal on PET-MAD-S 1.6, 6 runs (100 atoms): 703 to 890 s each on 4 vCPUs (AMD EPYC, Intel Xeon).", "r²SCAN+rVV10 relaxation in our DFT code, 6 runs (100 atoms): 122 to 560 s each on 8 vCPUs (AMD EPYC, Intel Xeon).", "r²SCAN optical spectrum and HSE06 levels in our DFT code, 6 runs (100 atoms): 126 to 404 s each on 16 vCPUs (AMD EPYC, Intel Xeon)."]}